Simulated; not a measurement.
{"subject": "A step of wet etching: the Ga–As bond of Ga(OH)₂(H₂O)–AsH₂, attacked in water by water, with 3 further water molecules", "context": "The cluster is a free molecule that stands for one site of GaAs, with no lattice to hold it. A metal starts with at most four neighbours here, fewer than it has in many solids, and so may react far more easily than its film. Its levels include its uptake of water, which is taken to be fast, so they aren't like for like with a nonmetal's. It can take up only the case's own few waters, which it shares with any second metal, so it may still have too few. The etchant is met in rinses and every aqueous bath. Clusters and etchants are crossed systematically, so this needn't be a workable etch, and one step's rate isn't a film's etch rate.", "cluster_smiles": "[OH][Ga:1]([OH])(<-[OH2])[AsH2:2]", "etchant_smiles": "[OH2:3]", "numbered_atoms": "1 is the centre, 2 leaves it, and 3 or an atom like it attacks. Protons on N, O, S and halogens are free to move, so the names are of the starting forms.", "total_charge": 0, "method": {"search": "A learned potential (OrbMol-v2), with a correction for the solvent that we fitted to DFT, searched at random for the complexes, intermediates and saddles, with protons passing directly or by way of the other molecules. It kept only paths on which the named etchant breaks the named bond, though a water may bind the centre too, and which leave the cluster's other bonds whole. So an attack by another of the molecules, on another bond or on a capping group may be faster. Most of that search ran on a quicker network that we taught to copy the potential, which then refined the lowest. A second search tried more of the waters on each metal, and other ways of sharing them and their protons, at the minima and saddles of the likelier paths, and a third did so again at those that then seemed to decide the barrier. DFT converged those that seemed clearly lower, and ωB97M-V chose among them. B3LYP-D4 binds each of a metal's ligands about 10 kJ/mol more weakly than ωB97M-V. That, and its liking for H₃O⁺, were then allowed for in choosing those forms, the paths and the side wells. All structures are closed shells, so no path by way of radicals, or of the solid's own electrons and holes, was searched.", "structures_and_vibrations": "B3LYP-D4 in PySCF, in a C-PCM continuum of water with SMD's radii (but at least 2 Å for metals), then converged the lowest candidates, followed each saddle downhill to both its ends by relaxations in short steps, and gave the vibrations, by differences of its forces. Its basis is def2-SVP on H to F, and def2-TZVP on heavier atoms without the main groups' f functions, with diffuse functions on N, chalcogens and halogens. Every structure, vibration and energy here is from DFT or beyond. ", "energies": "Final energies are single points by PySCF, in the def2-TZVPD basis with density fitting, in SMD's continuum of water at 25 °C, with SMD18's radii for Br and I and at least 2 Å for each metal. Elements past Kr have def2's scalar-relativistic core potentials, and there is no other relativity, no spin–orbit coupling and no counterpoise correction. The second continuum is C-PCM, with 1.2 times the van der Waals radii (1.32 Å for H, and at least 2.4 Å for metals) and no surface tensions. The values in a vacuum are on the same structures. There most ions with two or more negative charges don't bind their last electrons, which only the basis holds in. CCSD(T) is a composite estimate of its basis limit in a vacuum, with ωB97M-V's solvation energy added: Hartree–Fock in quadruple zeta, MP2's correlation extrapolated from triple and quadruple zeta (both by PySCF), and Psi4's DLPNO-CCSD(T) less its local MP2 in triple zeta, with its normal cut-offs, but for a tight one on pairs and looser ones on triples. The bases are jun-cc-pV(n+d)Z for H, B to F and Al to Cl, cc-pwCVnZ for the d block, and aug-cc-pwCVnZ less its highest diffuse shell for the heavier p block, with core potentials from Cu on. The d block's outer cores and the heavier p block's d shells are correlated, and other cores are frozen. On 14 small reactions of ours, the local approximation was 0.014 eV (0.6% of their mean size) from canonical CCSD(T) on average, and at most 0.04 eV (3%), and bound every complex a little too weakly.", "charges_and_bond_orders": "Charges, Wiberg's bond orders (both in intrinsic atomic orbitals) and frontier levels are ωB97M-V's in SMD. Atoms are numbered by their lines in that point's own structure, and angles are in degrees.", "free_energies": "A free energy adds to each method's energy the zero-point and thermal terms of a rigid rotor and harmonic oscillator, with Grimme's free-rotor entropy for soft modes, at 1 mol/L. Each state is the lowest arrangement that was found for it, with no symmetry number or entropy of conformers, so values are for one bond. Changes of conformer and of hydrogen bonds, the moves of protons away from an intermediate's centre or within the reactants' and products' complexes, and a metal's uptake of water are all taken to be fast.", "barriers_and_rates": "The barrier is the largest rise in free energy along the path, from the separate reactants, their complex, or any intermediate that is reached before that rise's top. B3LYP-D4, with estimated thermal terms, judges which minima off the path are so reached. But where such a minimum seemed deep enough to raise the barrier, and its way in lay within about 30 kJ/mol of that top, ωB97M-V at 25 °C settles it for all methods. Every method's barrier is along the path that is lowest by ωB97M-V, which needn't be its own lowest. Rates are Eyring's, with no tunnelling or recrossing. The continuum is that of pure water at 25 °C at every temperature, which is a rough stand-in for a hot or concentrated bath, and its own entropy is counted in the energy. Bringing molecules together costs a gas's entropy here, so a barrier from the separate reactants probably grows too fast with temperature, by roughly 15 kJ/mol in 100 K, and these rates give no reliable activation energy."}, "known_errors": "These calculations missed their check against measurements, in every method. On 31 measured rates of molecules in water, ωB97M-V's barriers are 13 kJ/mol (17%) off on average, which is over a hundredfold in rate. It orders 49 of 53 clearly different pairs of molecules' rates rightly, but its differences are about as far off as the measured ones are large. Against 19 etch rates of Si, Ge and their compounds, each taken as one site's barrier, it's 27 kJ/mol (30%) off, and orders only 16 of 21 clear pairs rightly, so it doesn't predict selectivities. Its 22 activation energies are 30 kJ/mol (51%) too low on average. No molecule tested an oxidation, fluoride's attack on Si, or any bond of Si or Ge but Si–O, and nothing tested HfO₂, ZrO₂, a low-k film or any III–V compound but AlN. For metals, ωB97M-V's barriers are 15 kJ/mol (29%) too low on average for eight exchanges on dissolved Al and Ga. Against nine etch rates of metals' oxides they are 44 (54%) too low, and order only 8 of 14 clear pairs rightly. In our own tests, three new searches in place of the one, with an earlier and less thorough way of following them up, moved 102 barriers by 4 kJ/mol (6%) on average, 13 of them by over 10, and by at most 26. Converging and vibrating the structures again in a triple-zeta basis on every atom moved 21 smaller cases' barriers by 1.2 kJ/mol (1.4%) on average, and by at most 4. The forces leave out the grid's response. Adding it, on a finer grid, moved 34 structures' free energies by 0.3 kJ/mol on average (0.4% of a typical barrier), and by at most 3.", "separate_reactants": {"about": "The zero of every level is the cluster alone at 1 mol/L, and the etchant together with its waters at 13.8 mol/L, which is pure water's 55.3 shared among such clusters, each in the continuum. Its metal has taken up no more water there, so the other levels include any that it then binds.", "cluster": {"centre": "Ga2", "centre's_charge": 1.08, "centre's_neighbours": [{"atoms": "Ga2–As5", "group": "AsH₂, which leaves", "length_ang": 2.428, "bond_order": 0.95, "charge": -0.14}, {"atoms": "Ga2–O1", "group": "OH", "length_ang": 1.856, "bond_order": 0.68, "charge": -0.94, "hydrogen_bonds_accepted": 0, "angle_from_the_leaving_atom": 122}, {"atoms": "Ga2–O3", "group": "OH₂", "length_ang": 2.097, "bond_order": 0.33, "charge": -0.68, "hydrogen_bonds_accepted": 0, "angle_from_the_leaving_atom": 106}, {"atoms": "Ga2–O4", "group": "OH", "length_ang": 1.854, "bond_order": 0.68, "charge": -0.94, "hydrogen_bonds_accepted": 0, "angle_from_the_leaving_atom": 123}], "highest_filled_eV": -8.891, "lowest_empty_eV": 0.555}, "etchant_with_its_waters": {"molecules": "4 H₂O", "highest_filled_eV": -11.552}}, "mechanism": "hydrolysis, in which the metal's uptake of water isn't counted as a step of its own", "lowest_path_found": [{"point": "the reactants' complex", "molecules": "AsGaH₆O₃ + 4 H₂O", "free_energy_at_25_C_kJ_per_mol": {"ωB97M-V": -0.2, "PBE0-D3(BJ)": -8.2, "r²SCAN-D4": -11.8, "LC-ωPBE-D3(BJ)": -0.3, "CCSD(T)": 4.7, "ωB97M-V in C-PCM": -11.1}, "energy_without_thermal_terms_by_ωB97M-V_kJ_per_mol": -61.9, "centre": "Ga2", "centre's_charge": 1.07, "centre's_neighbours": [{"atoms": "Ga2–As5", "group": "AsH₂, which leaves", "length_ang": 2.429, "bond_order": 0.96, "charge": -0.13}, {"atoms": "Ga2–O1", "group": "OH₂", "length_ang": 2.001, "bond_order": 0.42, "charge": -0.72, "hydrogen_bonds_accepted": 0, "angle_from_the_leaving_atom": 107}, {"atoms": "Ga2–O3", "group": "OH", "length_ang": 1.871, "bond_order": 0.64, "charge": -0.89, "hydrogen_bonds_accepted": 1, "angle_from_the_leaving_atom": 121}, {"atoms": "Ga2–O4", "group": "OH", "length_ang": 1.88, "bond_order": 0.62, "charge": -0.89, "hydrogen_bonds_accepted": 1, "angle_from_the_leaving_atom": 121}]}, {"point": "saddle 1", "what": "Between the two ends of its descents, H16 moves from O6 to As5.", "unstable_mode_per_cm": "1071i", "that_mode_mostly_changes": ["O6–H16", "As5–H16"], "free_energy_at_25_C_kJ_per_mol": {"ωB97M-V": 76.9, "PBE0-D3(BJ)": 57.2, "r²SCAN-D4": 51.8, "LC-ωPBE-D3(BJ)": 61.0, "CCSD(T)": 86.8, "ωB97M-V in C-PCM": 79.2}, "energy_without_thermal_terms_by_ωB97M-V_kJ_per_mol": 28.2, "centre": "Ga2", "centre's_charge": 1.15, "centre's_neighbours": [{"atoms": "Ga2–As5", "group": "AsH₃, which leaves", "length_ang": 2.454, "bond_order": 0.76, "charge": 0.08}, {"atoms": "Ga2–O1", "group": "OH", "length_ang": 1.884, "bond_order": 0.59, "charge": -0.9, "hydrogen_bonds_accepted": 1, "angle_from_the_leaving_atom": 108}, {"atoms": "Ga2–O3", "group": "OH", "length_ang": 1.872, "bond_order": 0.62, "charge": -0.9, "hydrogen_bonds_accepted": 1, "angle_from_the_leaving_atom": 111}, {"atoms": "Ga2–O9", "group": "OH", "length_ang": 1.863, "bond_order": 0.68, "charge": -0.94, "hydrogen_bonds_accepted": 0, "angle_from_the_leaving_atom": 116}], "other_changing_bonds": [{"atoms": "As5–H16", "length_ang": 1.708, "bond_order": 0.61}, {"atoms": "O6–H16", "length_ang": 1.331, "bond_order": 0.32}]}, {"point": "intermediate 1", "what": "an intermediate with the bond whole, and no new group other than water on the metal", "molecules": "AsGaH₆O₃ + 4 H₂O", "free_energy_at_25_C_kJ_per_mol": {"ωB97M-V": 30.8, "PBE0-D3(BJ)": 27.3, "r²SCAN-D4": 25.7, "LC-ωPBE-D3(BJ)": 14.8, "CCSD(T)": 37.5, "ωB97M-V in C-PCM": 53.4}, "energy_without_thermal_terms_by_ωB97M-V_kJ_per_mol": -16.5, "centre": "Ga2", "centre's_charge": 1.2, "centre's_neighbours": [{"atoms": "Ga2–As5", "group": "AsH₃, which leaves", "length_ang": 2.493, "bond_order": 0.67, "charge": 0.39}, {"atoms": "Ga2–O1", "group": "OH", "length_ang": 1.859, "bond_order": 0.64, "charge": -0.86, "hydrogen_bonds_accepted": 2, "angle_from_the_leaving_atom": 102}, {"atoms": "Ga2–O3", "group": "OH", "length_ang": 1.855, "bond_order": 0.66, "charge": -0.88, "hydrogen_bonds_accepted": 1, "angle_from_the_leaving_atom": 109}, {"atoms": "Ga2–O4", "group": "OH", "length_ang": 1.856, "bond_order": 0.66, "charge": -0.88, "hydrogen_bonds_accepted": 1, "angle_from_the_leaving_atom": 109}]}, {"point": "saddle 2", "what": "Between the two ends of its descents, Ga2–As5 breaks.", "unstable_mode_per_cm": "31i", "that_mode_mostly_changes": ["Ga2–As5"], "free_energy_at_25_C_kJ_per_mol": {"ωB97M-V": 23.6, "PBE0-D3(BJ)": 27.4, "r²SCAN-D4": 16.5, "LC-ωPBE-D3(BJ)": 20.1, "CCSD(T)": 35.3, "ωB97M-V in C-PCM": 26.5}, "energy_without_thermal_terms_by_ωB97M-V_kJ_per_mol": -28.8, "note": "By ωB97M-V, with the thermal terms, it lies under a neighbouring minimum, and so is no barrier from that side.", "centre": "Ga2", "centre's_charge": 1.25, "centre's_neighbours": [{"atoms": "Ga2–As5", "group": "AsH₃, which leaves", "length_ang": 2.947, "bond_order": 0.32, "charge": 0.25}, {"atoms": "Ga2–O1", "group": "OH", "length_ang": 1.86, "bond_order": 0.63, "charge": -0.89, "hydrogen_bonds_accepted": 1, "angle_from_the_leaving_atom": 82}, {"atoms": "Ga2–O3", "group": "OH", "length_ang": 1.865, "bond_order": 0.62, "charge": -0.9, "hydrogen_bonds_accepted": 1, "angle_from_the_leaving_atom": 84}, {"atoms": "Ga2–O4", "group": "OH₂", "length_ang": 2.054, "bond_order": 0.36, "charge": -0.7, "hydrogen_bonds_accepted": 0, "angle_from_the_leaving_atom": 176}, {"atoms": "Ga2–O9", "group": "OH", "length_ang": 1.846, "bond_order": 0.7, "charge": -0.93, "hydrogen_bonds_accepted": 0, "angle_from_the_leaving_atom": 91}]}, {"point": "the products' complex", "molecules": "GaH₅O₄ + AsH₃ + 3 H₂O", "free_energy_at_25_C_kJ_per_mol": {"ωB97M-V": 6.7, "PBE0-D3(BJ)": 6.3, "r²SCAN-D4": -1.9, "LC-ωPBE-D3(BJ)": 2.0, "CCSD(T)": 12.7, "ωB97M-V in C-PCM": 8.2}, "energy_without_thermal_terms_by_ωB97M-V_kJ_per_mol": -37.9, "centre": "Ga2", "centre's_charge": 1.38, "centre's_neighbours": [{"atoms": "Ga2–As5", "group": "AsH₃, which leaves", "length_ang": 3.97, "bond_order": 0, "charge": 0.13}, {"atoms": "Ga2–O1", "group": "OH", "length_ang": 1.836, "bond_order": 0.71, "charge": -0.93, "hydrogen_bonds_accepted": 0}, {"atoms": "Ga2–O3", "group": "OH₂", "length_ang": 1.962, "bond_order": 0.43, "charge": -0.71, "hydrogen_bonds_accepted": 0}, {"atoms": "Ga2–O4", "group": "OH", "length_ang": 1.851, "bond_order": 0.65, "charge": -0.89, "hydrogen_bonds_accepted": 1}, {"atoms": "Ga2–O7", "group": "OH", "length_ang": 1.847, "bond_order": 0.66, "charge": -0.89, "hydrogen_bonds_accepted": 1}], "imaginary_modes_counted_as_real_per_cm": ["57i"]}], "barrier": {"at_25_C_kJ_per_mol": {"ωB97M-V": 77.1, "PBE0-D3(BJ)": 65.4, "r²SCAN-D4": 63.6, "LC-ωPBE-D3(BJ)": 61.4, "CCSD(T)": 86.8, "ωB97M-V in C-PCM": 90.3}, "range_over_the_methods_kJ_per_mol": 28.9, "that_range_as_percent_of_ωB97M-V's_barrier": 37, "by_ωB97M-V_it_runs": "from the reactants' complex to saddle 1", "its_parts_by_ωB97M-V_kJ_per_mol": {"energy_in_a_vacuum": 128.1, "the_continuum": -38.0, "zero_point_energy": -15.0, "thermal_enthalpy": -1.6, "minus_T_times_entropy": 3.5}, "the_same_rise_by_the_structures'_B3LYP-D4_kJ_per_mol": 68.6}, "rates": [{"celsius": 25, "barrier_by_ωB97M-V_kJ_per_mol": 77.1, "log10_of_the_rate_per_second_in_pure_water": {"ωB97M-V": -0.7, "PBE0-D3(BJ)": 1.3, "r²SCAN-D4": 1.7, "LC-ωPBE-D3(BJ)": 2.0, "CCSD(T)": -2.4, "ωB97M-V in C-PCM": -3.0}}, {"celsius": 80, "barrier_by_ωB97M-V_kJ_per_mol": 87.5, "log10_of_the_rate_per_second_in_pure_water": {"ωB97M-V": -0.1, "PBE0-D3(BJ)": 2.8, "r²SCAN-D4": 3.4, "LC-ωPBE-D3(BJ)": 2.3, "CCSD(T)": -1.5, "ωB97M-V in C-PCM": -0.6}}, {"celsius": 160, "barrier_by_ωB97M-V_kJ_per_mol": 102.9, "log10_of_the_rate_per_second_in_pure_water": {"ωB97M-V": 0.6, "PBE0-D3(BJ)": 2.9, "r²SCAN-D4": 3.6, "LC-ωPBE-D3(BJ)": 2.5, "CCSD(T)": -0.6, "ωB97M-V in C-PCM": 0.3}}], "net_reaction": {"about": "That bond's reaction with the neutral reagent, between separate molecules in the continuum with no explicit water, each at 1 mol/L but for water, which is pure. Against eight measured equilibria, ωB97M-V's net reactions are 28 kJ/mol (109%) too favourable for the four in which HF replaces a borate's OH, and 6 (47%) off on average for the rest.", "smiles": "O + [OH][Ga]([OH])(<-[OH2])[AsH2] >> [AsH3] + [OH][Ga]([OH])([OH])<-[OH2]", "free_energy_at_25_C_kJ_per_mol": {"ωB97M-V": -3.9, "PBE0-D3(BJ)": 5.7, "r²SCAN-D4": -3.4, "LC-ωPBE-D3(BJ)": -3.9, "CCSD(T)": -2.5, "ωB97M-V in C-PCM": -4.3}, "energy_without_thermal_terms_by_ωB97M-V_kJ_per_mol": 14.1}, "other_saddles_or_held_points": {"about": "These are the structures' own B3LYP-D4 energies, with no thermal terms, above the reactants' complex. None is on the paths above.", "list": [{"between": ["the products' complex", "an intermediate with the bond broken, and no new group other than water on the metal"], "is_a_saddle": true, "energy_kJ_per_mol": 121.4, "changing_bonds_ang": ["As–H 1.92", "O–H 1.17"]}, {"between": ["the reactants' complex", "an intermediate with the bond broken, and no new group other than water on the metal"], "is_a_saddle": true, "energy_kJ_per_mol": 124.6, "changing_bonds_ang": ["Ga–O 1.95", "Ga–As 3.53"]}, {"between": ["the reactants' complex", "the products' complex"], "is_a_saddle": true, "energy_kJ_per_mol": 140.3, "changing_bonds_ang": ["Ga–As 2.56", "Ga–O 2.29", "As–H 1.81", "O–H 1.56", "O–H 1.03", "O–H 1.22"]}]}, "starts_in_the_search": 31726, "series": ["Ga(OH)₂(H₂O) bound to an element of group V, in which what changes is the group that leaves", "M(OH)₂(H₂O)–AsH₂, in which what changes is the element M", "Ga(OH)₂(H₂O)–AsH₂ with each etchant"], "structures_ang": {"the separate cluster": ["O 1.204 1.830 0.206", "Ga 0.105 0.478 -0.433", "O -0.895 -0.061 1.330", "O -1.271 1.436 -1.225", "As 0.986 -1.588 -1.354", "H 2.050 1.479 0.519", "H -0.441 -0.756 1.840", "H -1.039 0.674 1.952", "H -1.886 0.853 -1.692", "H 1.527 -2.030 0.004", "H -0.340 -2.316 -1.146"], "the reactants' complex": ["O -0.822 -1.012 0.671", "Ga 0.856 -0.075 1.228", "O 0.141 1.402 2.128", "O 1.423 0.690 -0.393", "As 2.213 -1.715 2.397", "O -2.277 0.645 -0.769", "O -0.291 -2.559 -1.440", "O -1.473 2.878 0.591", "O -0.130 -0.006 -2.433", "H -0.618 -1.708 -0.018", "H -0.214 1.165 2.998", "H 2.341 0.444 -0.581", "H 0.512 0.300 -1.724", "H 2.439 -2.509 1.111", "H 3.492 -0.904 2.208", "H -2.055 1.513 -0.346", "H -1.454 -0.381 0.196", "H 0.584 -2.976 -1.416", "H -0.172 -1.738 -1.977", "H -2.160 3.286 1.138", "H -0.896 2.366 1.226", "H -1.649 0.558 -1.520", "H 0.208 0.335 -3.274"], "saddle 1": ["O 0.926 2.155 -0.642", "Ga -0.135 1.090 -1.778", "O -1.813 1.281 -0.970", "O -1.379 -2.138 1.889", "As 0.679 -1.218 -1.609", "O 1.211 -1.774 1.315", "O -1.614 0.545 1.638", "O 1.189 0.897 1.680", "O -0.224 1.809 -3.494", "H 1.779 2.362 -1.052", "H -2.493 0.773 -1.438", "H -1.571 -1.164 1.815", "H -1.625 -2.381 2.794", "H 1.846 -1.382 -2.547", "H -0.318 -2.132 -2.270", "H 1.038 -1.670 -0.001", "H 1.304 -0.806 1.540", "H 0.286 -2.009 1.616", "H -1.743 0.797 0.684", "H -0.665 0.734 1.800", "H 1.171 1.404 0.812", "H 1.716 1.423 2.299", "H 0.434 1.404 -4.078"], "intermediate 1": ["O -0.807 -1.406 -0.017", "Ga 0.769 -0.448 0.213", "O 2.013 -0.951 -1.069", "O 1.345 -0.588 1.971", "As 0.032 1.891 -0.229", "O 0.997 -0.215 -3.474", "O -2.553 -0.299 1.851", "O -1.648 -0.524 -2.523", "O -0.476 0.795 3.431", "H -0.677 -2.364 0.059", "H 2.885 -0.563 -0.897", "H -0.763 -0.404 -2.932", "H 2.246 -0.249 2.084", "H 0.669 2.938 0.634", "H -1.431 2.153 -0.045", "H 1.434 -0.498 -2.627", "H 1.231 -0.899 -4.119", "H 0.295 2.396 -1.614", "H -1.995 -0.739 1.169", "H -1.894 0.107 2.456", "H -1.437 -0.881 -1.630", "H -0.477 0.456 4.339", "H 0.244 0.292 2.967"], "saddle 2": ["O 0.460 0.980 1.170", "Ga 0.026 1.049 -0.637", "O -0.619 -0.524 -1.404", "O 1.977 0.872 -1.254", "As -2.700 1.266 0.461", "O 0.450 -2.498 0.127", "O 2.877 -1.334 -0.171", "O -0.509 -1.200 2.421", "O -0.182 2.657 -1.519", "H 1.421 0.960 1.298", "H -0.301 -0.610 -2.316", "H 2.092 0.872 -2.218", "H 2.392 0.017 -0.908", "H -3.208 0.098 1.285", "H -3.129 2.345 1.437", "H 0.121 -2.198 1.005", "H 0.023 -1.853 -0.495", "H 3.439 -1.903 -0.720", "H -3.918 1.368 -0.436", "H -1.475 -1.144 2.349", "H -0.180 -0.362 1.992", "H 2.031 -1.844 -0.034", "H -1.089 2.985 -1.431"], "the products' complex": ["O 2.350 1.835 -0.659", "Ga 1.011 1.020 0.297", "O -0.402 0.944 -1.062", "O 1.303 -0.715 0.873", "As 1.298 -1.309 -2.906", "O -0.945 -2.215 0.875", "O 0.260 1.936 1.714", "O -2.466 -0.123 0.001", "O -2.377 1.587 2.128", "H 3.186 1.840 -0.169", "H -0.108 0.368 -1.805", "H -1.107 -2.512 1.782", "H 1.879 -1.186 0.251", "H 2.336 -1.053 -3.990", "H 2.306 -1.895 -1.927", "H 0.886 -2.664 -3.464", "H -0.102 -1.685 0.919", "H 0.439 2.887 1.658", "H -1.396 1.729 2.030", "H -2.032 -0.944 0.346", "H -1.270 0.523 -0.689", "H -2.490 1.176 2.998", "H -2.557 0.458 0.799"]}, "run_times": ["search by a learned potential (OrbMol-v2) plus a model of solvation, 8 runs (11 to 23 atoms): 94 to 1,549 s each on 16 vCPUs (AMD EPYC, Intel Xeon).", "convergence of saddles, with the descents to their ends, by B3LYP-D4 in C-PCM water, in PySCF, 13 runs (23 atoms): 346 to 1,650 s each on 8 vCPUs (AMD EPYC, Intel Xeon).", "relaxation of the lowest candidates by B3LYP-D4 in C-PCM water, in PySCF, 7 runs (23 atoms): 240 to 1,031 s each on 8 vCPUs (AMD EPYC, Intel Xeon).", "vibrations by B3LYP-D4 in C-PCM water, in PySCF, 5 runs (23 atoms): 489 to 975 s each on 16 vCPUs (AMD EPYC, Intel Xeon).", "def2-TZVPD single points in PySCF, in four functionals in SMD water, and in ωB97M-V also in C-PCM and a vacuum, 12 runs (3 to 23 atoms): 18 to 1,040 s each on 4 vCPUs (AMD EPYC, Intel Xeon).", "relaxation of the lowest candidates by B3LYP-D4 in C-PCM water, in PySCF, 5 runs (3 to 12 atoms): 17 to 180 s each on 4 vCPUs (AMD EPYC).", "vibrations by B3LYP-D4 in C-PCM water, in PySCF, 5 runs (3 to 12 atoms): 7 to 272 s each on 4 vCPUs (AMD EPYC, Intel Xeon).", "search by a learned potential (OrbMol-v2) plus a model of solvation, 3 runs (3 to 10 atoms): 10 to 220 s each on 4 vCPUs (AMD EPYC)."]}